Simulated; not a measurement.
{"formula": "CsSc5S8", "space_group": "C2/m", "property": "refractive index and optical absorption", "method": {"name": "r²SCAN by independent particles, moved to HSE06's gap, without excitons, local fields, phonons or spin–orbit coupling", "program": "dft", "known_error": "In our tests on 54 crystals with direct gaps over 1.2 eV, it missed the refractive index measured below the gap by 3% on average, while Abbe numbers were about a quarter too high, and absorption near the edge was often only half the measured."}, "notes": ["The onsets share the error of HSE06's gap. In our tests on 150 semiconductors to which it gave 1 to 4 eV, HSE06 missed the measured gap by 0.3 eV on average, and was up to about 1 eV too narrow in ionic ones.", "Coordinates of k are in the reciprocal axes of the conventional cell.", "The remaining notes are on the crystal's structure and ground state.", "The gap in r²SCAN is typically 20 to 30% too narrow, by our tests."], "values": {"refractive_index_at_long_wavelengths": 2.44, "electronic_permittivity": 5.98, "refractive_index_at_589_nm": 2.63, "refractive_index_at_589_nm_by_polarisation": {"at 20° from c": 2.55, "at 34° from a": 2.64, "along b": 2.71}, "birefringence_at_long_wavelengths": 0.117, "birefringence_at_589_nm": 0.159, "abbe_number": null, "onset_of_direct_absorption_at_1_per_μm_eV": 2.97, "onset_above_band_gap_eV": 0.43, "onset_of_direct_absorption_at_10_per_μm_eV": 3.37, "direct_absorption_at_589_nm_per_μm": 0, "efficiency_of_an_ideal_solar_cell_0.5_μm_thick_by_direct_absorption_percent": 4.3}, "structure": {"cell": {"a": 19.163, "b": 3.744, "c": 9.324, "beta": 104.41}, "sites": [["Cs", "2a", 0, 0, 0], ["Sc", "2d", 0, 0.5, 0.5], ["Sc", "4i", 0.1574, 0, 0.4653], ["Sc", "4i", 0.2047, 0, 0.8416], ["S", "4i", 0.0778, 0, 0.6504], ["S", "4i", 0.2658, 0, 0.3469], ["S", "4i", 0.3301, 0, 0.0108], ["S", "4i", 0.4146, 0, 0.6753]], "relaxed_in": "r²SCAN", "starting_structure": "a calculated one from the Alexandria database"}, "ground_state": {"method": "r²SCAN", "program": "dft", "energy_above_hull_meV_per_atom": 2, "magnetic_order": "none"}, "notes_on_the_results": {"notes": ["Every transition is moved up by 0.66 eV, which makes the least direct gap 2.71 eV, as in HSE06. The band gap in HSE06 is 2.54 eV, and without phonons nothing is absorbed between the two.", "The transition across r²SCAN's least direct gap, at a point near k = (0.1, 0, 0.33), is forbidden or nearly so: its Kane energy 2|p|²/m is under 0.01 eV. The first transition at that point whose mean Kane energy is 1 eV or more lies 0.60 eV higher.", "Some polarisation reaches 1 per μm at 2.92 eV, and at 3.17 eV all of them do, a spread of 0.26 eV. The first polarisation lies along b and the last along a, 90° apart. In between, the strongest absorption falls back to 1.2 per μm, at 3.07 eV.", "Up to 10 eV, the mean ε₂, smoothed by 0.1 eV, has peaks of 7.9 at 3.9 eV and 7.6 at 5.9 eV.", "The mean index rises by 0.1763 from 656 to 486 nm, for an Abbe number of 9.3, which doesn't count, since the crystal absorbs at or near those wavelengths.", "Sunlight (AM1.5G) offers 5.7 mA/cm² above the band gap of 2.54 eV, of which a film 500 nm thick on a mirror, with no reflection at its front, absorbs 2.1 by direct transitions. With only the radiative loss of a perfect absorber with that gap, a film's efficiency would be 4.3%."]}, "run_times": {"this_property": ["HSE06 single point with band energies (14 atoms, 36 k-points, bands at 4 k-points): 42 s on 16 vCPUs (Intel Xeon).", "r²SCAN single point with independent-particle optics (14 atoms, 60 k-points, 142 bands, k·p interpolation between the k-points): 74 s on 4 vCPUs (Intel Xeon).", "r²SCAN single point with independent-particle optics (14 atoms, 60 k-points, 1 k-point for the optics, 49 empty bands): 16 s on 4 vCPUs (AMD EPYC).", "Together these used 17 vCPU-minutes."]}}